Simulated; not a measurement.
{"material": "Ni(001) on AlF₃(01−12) (rhombohedral trifluoride structure)", "family": "metal films on oxides and halides", "design": {"metal": "Ni(001)", "substrate": "AlF3(01-12)"}, "interface": "Ni(001) on AlF₃(01−12) (rhombohedral trifluoride structure)", "metal_structure": "fcc", "model": "A clean film on a clean face, at 0 K. It is strained to a common cell with at least six of its atoms to a layer, and never to a smaller one or a multiple of that, even where the two lattices match, so it usually meets the face at many different sites. The work of adhesion is the work to part them, or twice the metal's surface energy if that is less. The contact angle follows from it by the Young–Dupré equation.", "method": "r²SCAN+rVV10 with PAW at 450 eV, in the DFT code. The learned potential PET-MAD searched for the face's reconstruction and the film's placing, and DFT relaxed the lowest that it found, with the ceramic's lower half held and the film's outer layers rigid. There is no dipole correction. Each material's crystal and surface energy, and an insulator's band edges, were calculated once beforehand, and aren't among this design's timed runs.", "check_against_measurements": {"summary": "The work of adhesion was compared with published wetting, mostly read at second hand (Harding 1970, Ogino 1973, Li 1992, Gladkikh 2015, and others). Nearly all is of liquid drops, whose works were divided by 0.78, the median ratio of the liquids' measured tensions to the calculated surface energies. On 46 pairs, changes were 0.73 J/m² off, against 0.84 for predicting none, but changes of substrate alone were no better than predicting none, and Fe, Co and Ni on silica came out about 1 J/m² too low. So the least change is supported only for a change of metal. A single contact angle, fitted to all pairs, does better, at 0.60. Pairs that reacted in the laboratory were left out, though some are allowed here, such as Ti on MgO. The angle was not scored, and the height and the barrier are unchecked. Three pairs that were found later, on Y₂O₃ and BaTiO₃, were missed by 0.4 to 0.6 J/m², and leave those figures nearly as they are. Only 16 of the listed crystals were compared, so the rest are unchecked, as are films of Sb, Bi and compounds.", "properties": {"work of adhesion": {"bar": "missed, with an error in a change of 0.73 J/m² where at most 0.45 was allowed, and 73% of signs right where 80% were needed", "least_change_taken_as_resolved": "0.8 J/m²"}}, "failed": {"a work of adhesion's change between two substrates": "an error in a change of 0.68 J/m², against a bar of 0.45 and 0.60 for predicting no change"}}, "warnings": ["This face is polar, so half of its outermost plane was moved to the slab's other side. A real one may be compensated otherwise.", "The pair was screened for reactions by a potential with no spin, which can miss this metal's."], "work_of_adhesion_J_per_m2": 0.55, "work_to_part_J_per_m2": 0.55, "work_to_part_before_sides_relax_J_per_m2": 0.71, "work_to_part_by_PET_MAD_J_per_m2": 0.33, "given_back_as_sides_relax_J_per_m2": {"film": 0.02, "ceramic": 0.14}, "contact_angle_degrees": 144, "metal_surface_energy_J_per_m2": 2.91, "ceramic_surface_energy_mean_of_both_faces_J_per_m2": 1.2, "first_layer_above_highest_ceramic_atom_angstrom": 1.77, "first_layer_to_nearest_ceramic_atom": {"Ni–F": {"least_angstrom": 1.95, "mean_angstrom": 2.78, "film_atoms": 16, "film_atoms_near_the_least": 6, "near_means_within_angstrom": 0.35}, "Ni–Al": {"least_angstrom": 3.47, "mean_angstrom": 3.79, "film_atoms": 16, "film_atoms_near_the_least": 9, "near_means_within_angstrom": 0.35}}, "in_the_top_angstrom_of_a_cell_of_the_bare_face": "1 F", "area_angstrom2": 96.1, "film_principal_strains": [0.0664, -0.0627], "angle_as_laid_between_film_shortest_in_plane_bond_and_face_shortest_repeat_degrees": 0.0, "k_mesh": [5, 2, 1], "electron_barrier_with_HSE06_edges_eV": 2.42, "ceramic_HSE06_gap_on_its_mesh_eV": 10.71, "barrier_range_over_the_middle_atoms_eV": 1.24, "barrier_definition": "The bulk's HSE06 conduction edge, lined up on the electrostatic potential at the slab's middle atoms, less the slab's r²SCAN+rVV10 Fermi level. The range is the span of those atoms' line-ups. That span is between single sites of a thin, relaxed slab, and isn't the mean's error. In 173 test designs the innermost atoms alone moved the mean by at most about 0.25 eV.", "bulk_HSE06_and_r2SCAN_edges_seconds_on_16_CPUs": 45, "crystals": ["AlF₃ is indexed in R-3c, with a = 4.802 Å, c = 12.491 Å, as DFT relaxed it. It started from the Crystallography Open Database's entry 1000467, which PET-MAD relaxed first."], "structure_relaxed_by_PET_MAD": {"cell_angstrom": [[4.802, 0.0, 0.0], [0.0, 20.009, 0.0], [0.0, 0.0, 28.628]], "elements": ["F", "F", "F", "F", "F", "F", "F", "F", "F", "F", "F", "F", "Al", "Al", "Al", "Al", "Al", "Al", "Al", "Al", "F", "F", "F", "F", "F", "F", "F", "F", "F", "F", "F", "F", "F", "F", "F", "F", "F", "F", "F", "F", "F", "F", "F", "F", "Al", "Al", "Al", "Al", "Al", "Al", "Al", "Al", "F", "F", "F", "F", "F", "F", "F", "F", "F", "F", "F", "F", "F", "F", "F", "F", "F", "F", "F", "F", "F", "F", "F", "F", "Al", "Al", "Al", "Al", "Al", "Al", "Al", "Al", "F", "F", "F", "F", "F", "F", "F", "F", "F", "F", "F", "F", "Ni", "Ni", "Ni", "Ni", "Ni", "Ni", "Ni", "Ni", "Ni", "Ni", "Ni", "Ni", "Ni", "Ni", "Ni", "Ni", "Ni", "Ni", "Ni", "Ni", "Ni", "Ni", "Ni", "Ni", "Ni", "Ni", "Ni", "Ni", "Ni", "Ni", "Ni", "Ni", "Ni", "Ni", "Ni", "Ni", "Ni", "Ni", "Ni", "Ni", "Ni", "Ni", "Ni", "Ni", "Ni", "Ni", "Ni", "Ni", "Ni", "Ni", "Ni", "Ni", "Ni", "Ni", "Ni", "Ni", "Ni", "Ni", "Ni", "Ni", "Ni", "Ni", "Ni", "Ni"], "positions_angstrom": [[2.884, 2.199, 5.5], [2.884, 7.201, 5.5], [2.884, 12.204, 5.5], [2.884, 17.206, 5.5], [1.29, 0.629, 6.813], [1.29, 5.631, 6.813], [1.29, 10.633, 6.813], [1.29, 15.635, 6.813], [0.893, 3.173, 6.856], [0.893, 8.175, 6.856], [0.893, 13.177, 6.856], [0.893, 18.179, 6.856], [0.002, 4.584, 7.382], [0.002, 9.586, 7.382], [0.002, 14.588, 7.382], [0.002, 19.59, 7.382], [2.368, 2.1, 7.082], [2.368, 7.102, 7.082], [2.368, 12.104, 7.082], [2.368, 17.106, 7.082], [3.357, 3.596, 7.564], [3.357, 8.598, 7.564], [3.357, 13.6, 7.564], [3.357, 18.602, 7.564], [3.769, 0.99, 7.54], [3.769, 5.992, 7.54], [3.769, 10.994, 7.54], [3.769, 15.996, 7.54], [1.941, 2.004, 8.924], [1.941, 7.006, 8.924], [1.941, 12.009, 8.924], [1.941, 17.011, 8.924], [0.547, 4.514, 9.027], [0.547, 9.516, 9.027], [0.547, 14.518, 9.027], [0.547, 19.52, 9.027], [3.844, 2.928, 10.357], [3.844, 7.931, 10.357], [3.844, 12.933, 10.357], [3.844, 17.935, 10.357], [3.358, 0.427, 10.357], [3.358, 5.43, 10.357], [3.358, 10.432, 10.357], [3.358, 15.434, 10.357], [2.401, 1.911, 10.707], [2.401, 6.913, 10.707], [2.401, 11.916, 10.707], [2.401, 16.918, 10.707], [0.0, 4.412, 10.707], [0.0, 9.414, 10.707], [0.0, 14.417, 10.707], [0.0, 19.419, 10.707], [1.437, 3.377, 11.116], [1.437, 8.379, 11.117], [1.438, 13.381, 11.114], [1.438, 18.384, 11.114], [0.971, 0.887, 11.116], [0.971, 5.889, 11.117], [0.969, 10.891, 11.115], [0.969, 15.894, 11.113], [4.312, 4.309, 12.511], [4.33, 9.313, 12.517], [4.355, 14.315, 12.532], [4.329, 19.319, 12.52], [2.968, 1.812, 12.42], [2.971, 6.819, 12.413], [2.937, 11.816, 12.427], [2.945, 16.805, 12.426], [1.402, 0.299, 13.934], [1.399, 5.293, 13.889], [1.4, 10.287, 13.966], [1.405, 15.294, 14.016], [0.953, 2.702, 13.903], [0.944, 7.694, 13.939], [0.934, 12.697, 14.006], [0.949, 17.709, 13.925], [4.764, 4.214, 14.275], [4.748, 9.213, 14.289], [4.747, 14.227, 14.321], [4.767, 19.229, 14.296], [2.424, 1.73, 14.06], [2.42, 6.722, 14.046], [2.412, 11.729, 14.074], [2.419, 16.742, 14.076], [3.302, 3.156, 14.616], [3.284, 8.154, 14.595], [3.277, 13.172, 14.592], [3.3, 18.174, 14.609], [3.73, 0.696, 14.644], [3.726, 5.69, 14.63], [3.733, 10.703, 14.626], [3.742, 15.723, 14.635], [0.516, 4.133, 15.892], [0.425, 9.11, 15.929], [0.354, 14.133, 15.991], [0.49, 19.138, 15.927], [4.273, 14.159, 17.888], [6.701, 14.217, 17.957], [6.381, 16.702, 17.968], [6.054, 19.23, 17.862], [5.777, 21.708, 17.958], [5.471, 24.219, 17.876], [5.159, 26.697, 17.989], [4.867, 29.189, 17.886], [4.566, 31.684, 17.985], [3.964, 16.685, 17.986], [3.628, 19.167, 17.982], [3.358, 21.683, 17.989], [7.863, 24.192, 18.001], [7.556, 26.691, 17.997], [7.28, 29.211, 17.99], [6.972, 31.698, 17.97], [3.236, 12.961, 19.638], [5.634, 12.937, 19.65], [5.311, 15.432, 19.642], [5.031, 17.956, 19.641], [4.699, 20.45, 19.647], [4.432, 22.964, 19.642], [4.104, 25.452, 19.666], [3.832, 27.973, 19.648], [3.513, 30.451, 19.663], [7.718, 15.431, 19.656], [7.421, 17.936, 19.67], [7.087, 20.41, 19.636], [6.82, 22.932, 19.66], [6.494, 25.417, 19.651], [6.226, 27.94, 19.662], [5.906, 30.43, 19.648], [4.266, 14.189, 21.394], [6.666, 14.189, 21.394], [6.366, 16.69, 21.394], [6.066, 19.191, 21.394], [5.766, 21.692, 21.394], [5.466, 24.193, 21.394], [5.166, 26.694, 21.394], [4.866, 29.195, 21.394], [4.566, 31.696, 21.394], [3.966, 16.69, 21.394], [3.665, 19.191, 21.394], [3.365, 21.692, 21.394], [7.867, 24.193, 21.394], [7.567, 26.694, 21.394], [7.267, 29.195, 21.394], [6.966, 31.696, 21.394], [3.215, 12.938, 23.128], [5.616, 12.938, 23.128], [5.316, 15.439, 23.128], [5.016, 17.94, 23.128], [4.716, 20.441, 23.128], [4.416, 22.942, 23.128], [4.116, 25.444, 23.128], [3.815, 27.945, 23.128], [3.515, 30.446, 23.128], [7.717, 15.439, 23.128], [7.417, 17.94, 23.128], [7.116, 20.441, 23.128], [6.816, 22.942, 23.128], [6.516, 25.444, 23.128], [6.216, 27.945, 23.128], [5.916, 30.446, 23.128]]}, "structure_relaxed_by_DFT": {"cell_angstrom": [[4.802, 0.0, 0.0], [0.0, 20.009, 0.0], [0.0, 0.0, 28.628]], "elements": ["F", "F", "F", "F", "F", "F", "F", "F", "F", "F", "F", "F", "Al", "Al", "Al", "Al", "Al", "Al", "Al", "Al", "F", "F", "F", "F", "F", "F", "F", "F", "F", "F", "F", "F", "F", "F", "F", "F", "F", "F", "F", "F", "F", "F", "F", "F", "Al", "Al", "Al", "Al", "Al", "Al", "Al", "Al", "F", "F", "F", "F", "F", "F", "F", "F", "F", "F", "F", "F", "F", "F", "F", "F", "F", "F", "F", "F", "F", "F", "F", "F", "Al", "Al", "Al", "Al", "Al", "Al", "Al", "Al", "F", "F", "F", "F", "F", "F", "F", "F", "F", "F", "F", "F", "Ni", "Ni", "Ni", "Ni", "Ni", "Ni", "Ni", "Ni", "Ni", "Ni", "Ni", "Ni", "Ni", "Ni", "Ni", "Ni", "Ni", "Ni", "Ni", "Ni", "Ni", "Ni", "Ni", "Ni", "Ni", "Ni", "Ni", "Ni", "Ni", "Ni", "Ni", "Ni", "Ni", "Ni", "Ni", "Ni", "Ni", "Ni", "Ni", "Ni", "Ni", "Ni", "Ni", "Ni", "Ni", "Ni", "Ni", "Ni", "Ni", "Ni", "Ni", "Ni", "Ni", "Ni", "Ni", "Ni", "Ni", "Ni", "Ni", "Ni", "Ni", "Ni", "Ni", "Ni"], "positions_angstrom": [[2.884, 2.199, 5.5], [2.884, 7.201, 5.5], [2.884, 12.204, 5.5], [2.884, 17.206, 5.5], [1.29, 0.629, 6.813], [1.29, 5.631, 6.813], [1.29, 10.633, 6.813], [1.29, 15.635, 6.813], [0.893, 3.173, 6.856], [0.893, 8.175, 6.856], [0.893, 13.177, 6.856], [0.893, 18.179, 6.856], [0.002, 4.584, 7.382], [0.002, 9.586, 7.382], [0.002, 14.588, 7.382], [0.002, 19.59, 7.382], [2.368, 2.1, 7.082], [2.368, 7.102, 7.082], [2.368, 12.104, 7.082], [2.368, 17.106, 7.082], [3.357, 3.596, 7.564], [3.357, 8.598, 7.564], [3.357, 13.6, 7.564], [3.357, 18.602, 7.564], [3.769, 0.99, 7.54], [3.769, 5.992, 7.54], [3.769, 10.994, 7.54], [3.769, 15.996, 7.54], [1.941, 2.004, 8.924], [1.941, 7.006, 8.924], [1.941, 12.009, 8.924], [1.941, 17.011, 8.924], [0.547, 4.514, 9.027], [0.547, 9.516, 9.027], [0.547, 14.518, 9.027], [0.547, 19.52, 9.027], [3.844, 2.928, 10.357], [3.844, 7.931, 10.357], [3.844, 12.933, 10.357], [3.844, 17.935, 10.357], [3.358, 0.427, 10.357], [3.358, 5.43, 10.357], [3.358, 10.432, 10.357], [3.358, 15.434, 10.357], [2.401, 1.911, 10.707], [2.401, 6.913, 10.707], [2.401, 11.916, 10.707], [2.401, 16.918, 10.707], [0.0, 4.412, 10.707], [0.0, 9.414, 10.707], [0.0, 14.417, 10.707], [0.0, 19.419, 10.707], [1.444, 3.388, 11.064], [1.444, 8.39, 11.062], [1.444, 13.394, 11.06], [1.444, 18.396, 11.061], [0.958, 0.897, 11.06], [0.96, 5.898, 11.061], [0.958, 10.903, 11.058], [0.955, 15.906, 11.056], [4.314, 4.318, 12.441], [4.333, 9.315, 12.45], [4.352, 14.32, 12.465], [4.361, 19.324, 12.466], [2.899, 1.789, 12.415], [2.925, 6.813, 12.414], [2.901, 11.828, 12.425], [2.872, 16.82, 12.431], [1.407, 0.276, 13.964], [1.422, 5.287, 13.814], [1.426, 10.292, 13.82], [1.413, 15.291, 13.886], [0.933, 2.695, 13.757], [0.969, 7.71, 13.808], [0.966, 12.728, 13.89], [0.93, 17.731, 13.93], [4.786, 4.215, 14.185], [4.803, 9.214, 14.205], [4.785, 14.226, 14.241], [4.751, 19.24, 14.247], [2.39, 1.748, 14.115], [2.42, 6.726, 14.118], [2.419, 11.726, 14.143], [2.395, 16.738, 14.148], [3.298, 3.203, 14.508], [3.339, 8.181, 14.522], [3.332, 13.192, 14.526], [3.284, 18.214, 14.494], [3.769, 0.729, 14.521], [3.79, 5.689, 14.542], [3.796, 10.691, 14.538], [3.78, 15.715, 14.539], [0.582, 4.032, 15.759], [0.588, 9.095, 15.801], [0.47, 14.149, 15.895], [0.269, 19.143, 15.937], [4.191, 14.172, 17.662], [6.679, 14.244, 17.646], [6.384, 16.729, 17.704], [6.189, 19.229, 17.66], [5.776, 21.721, 17.738], [5.454, 24.241, 17.694], [5.138, 26.697, 17.74], [4.804, 29.209, 17.685], [4.534, 31.676, 17.738], [3.946, 16.663, 17.73], [3.693, 19.186, 17.664], [3.345, 21.69, 17.717], [7.85, 24.226, 17.77], [7.537, 26.722, 17.693], [7.264, 29.255, 17.729], [6.956, 31.74, 17.679], [3.209, 12.948, 19.418], [5.617, 12.96, 19.38], [5.297, 15.458, 19.384], [5.042, 17.95, 19.379], [4.718, 20.453, 19.402], [4.409, 22.953, 19.403], [4.104, 25.46, 19.433], [3.804, 27.954, 19.418], [3.504, 30.447, 19.433], [7.696, 15.439, 19.419], [7.438, 17.963, 19.41], [7.121, 20.458, 19.425], [6.808, 22.962, 19.43], [6.506, 25.472, 19.418], [6.208, 27.97, 19.402], [5.906, 30.479, 19.397], [4.26, 14.205, 21.187], [6.661, 14.205, 21.187], [6.361, 16.706, 21.187], [6.061, 19.208, 21.187], [5.761, 21.709, 21.187], [5.46, 24.21, 21.187], [5.16, 26.711, 21.187], [4.86, 29.212, 21.187], [4.56, 31.713, 21.187], [3.96, 16.706, 21.187], [3.66, 19.208, 21.187], [3.36, 21.709, 21.187], [7.861, 24.21, 21.187], [7.561, 26.711, 21.187], [7.261, 29.212, 21.187], [6.961, 31.713, 21.187], [3.21, 12.955, 22.92], [5.61, 12.955, 22.92], [5.31, 15.456, 22.92], [5.01, 17.957, 22.92], [4.71, 20.458, 22.92], [4.41, 22.959, 22.92], [4.11, 25.46, 22.92], [3.81, 27.961, 22.92], [3.51, 30.462, 22.92], [7.711, 15.456, 22.92], [7.411, 17.957, 22.92], [7.111, 20.458, 22.92], [6.811, 22.959, 22.92], [6.511, 25.46, 22.92], [6.211, 27.961, 22.92], [5.911, 30.462, 22.92]]}, "run_times": ["search of a film's placings with PET-MAD (160 atoms): 113 s on 16 vCPUs (AMD EPYC).", "r²SCAN+rVV10 relaxation of a slab (160 atoms): 1,334 s on 60 vCPUs (AMD EPYC).", "r²SCAN+rVV10 relaxation of a slab, 4 runs (64 to 96 atoms): 107 to 479 s each on 16 vCPUs (AMD EPYC, Intel Xeon).", "r²SCAN+rVV10 levels of a slab (160 atoms): 509 s on 60 vCPUs (Intel Xeon)."]}